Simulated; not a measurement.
{"formula": "Ba4OSe2S", "space_group": "Imma", "property": "Bader charges", "method": {"name": "r²SCAN+rVV10, with Bader's analysis of the density", "program": "our DFT code", "known_error": "In our tests on over 100 crystals, our DFT code's and VASP's mean charges of an element differed by 0.01 e in the median, and by about 0.3 e at most, in perchlorates, where our DFT code's match a calculation with all the electrons."}, "notes": ["A Bader charge is not an oxidation state: in a salt it's usually smaller, and in an alloy it also counts how the atoms share the space.", "Our own script averages the atoms' charges, and gives any maximum of the density on a bond between two like atoms of a non-metal or metalloid to those atoms.", "The remaining notes are on the crystal's structure and ground state.", "The gap in r²SCAN+rVV10 is typically 20 to 30% too narrow, by our tests."], "structure": {"cell": {"a": 8.932, "b": 8.907, "c": 12.536}, "sites": [["Ba", "8h", 0, 0.0202, 0.2527], ["Ba", "8i", 0.2446, 0.25, 0.4786], ["O", "4c", 0.25, 0.25, 0.25], ["Se", "4a", 0, 0, 0], ["Se", "4d", 0.25, 0.25, 0.75], ["S", "4b", 0, 0, 0.5]], "relaxed_in": "r²SCAN+rVV10", "starting_structure": "a calculated one from the Alexandria database"}, "values": {"mean_charges_e": {"Ba": 1.44, "O": -1.5, "Se": -1.41, "S": -1.44}, "mean_basin_volumes_Å3": {"Ba": 27.7, "O": 22.8, "Se": 40.6, "S": 34.6}}, "ground_state": {"method": "r²SCAN+rVV10", "program": "our DFT code", "energy_above_hull_meV_per_atom": 115, "magnetic_order": "none"}, "run_times": {"this_property": ["Our DFT code, r²SCAN+rVV10 single point with Bader charges (16 atoms, 72 k-points): 45 s on 4 vCPUs (AMD EPYC)."]}}